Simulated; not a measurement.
{"formula": "HoB2", "space_group": "P6/mmm", "property": "relaxed structure and ground state", "method": {"name": "AM05", "program": "VASP 6.6.1", "in_general": "The crystal is relaxed with density functional theory in VASP, a plane-wave PAW code, using AM05, a GGA functional, with spin. DFT starts from a learned potential's guess (PET-MAD or PET-OMat) where that lies near the starting structure, and from the starting structure too where the guess goes far. A few collinear magnetic orders are tried wherever a moment survives, and the relaxation keeps the starting symmetry unless such an order lowers it. All this is at 0 K, for perfectly ordered crystals, without zero-point energy, spin–orbit coupling, a Hubbard U or long-range dispersion forces. VASP gives the energies, forces and stresses, and our own optimiser moves the atoms and the cell, with the stress corrected for the finite cutoff.", "caveats": ["Holding 4f in the core can leave false steps in formation energy against La and Lu, which keep it in the valence. We haven't measured them in AM05. A frozen 4f shell overstates the lanthanides' contraction. In our r²SCAN tests against measured cells, insulators' volumes were typically 2% too large with Pr or Nd and 1 to 2% too small with Dy to Tm, against 0.5% too large with Y, La or Lu.", "Our PAW files hold the 4f electrons of Ho in the core, as those of a trivalent ion, so its 4f moments and levels are left out unless a method treats that shell by name."]}, "notes": ["Ho is calculated as trivalent, with its 4f electrons held in the core, so their moment and levels are left out.", "Holding 4f in the core can leave false steps in formation energy against La and Lu, which keep it in the valence. We haven't measured them in AM05. A frozen 4f shell overstates the lanthanides' contraction. In our r²SCAN tests against measured cells, insulators' volumes were typically 2% too large with Pr or Nd and 1 to 2% too small with Dy to Tm, against 0.5% too large with Y, La or Lu."], "structure": {"cell": {"a": 3.255, "c": 3.79}, "sites": [["Ho", "1a", 0, 0, 0], ["B", "2d", "1/3", "2/3", 0.5]], "relaxed_in": "AM05", "starting_structure": "a measured one from the Crystallography Open Database", "before_relaxation": {"space_group": "P6/mmm", "cell": {"a": 3.281, "c": 3.813}, "sites": [["Ho", "1a", 0, 0, 0], ["B", "2d", "1/3", "2/3", 0.5]]}}, "values": {"volume_Å3_per_atom": 11.59, "density_g_per_cm3": 8.91, "formation_energy_eV_per_atom": -0.644, "band_gap_eV": 0.0, "magnetic_order_without_4f_moments": "none"}, "measured": ["Measured at an unlisted temperature: a = 3.281 Å and c = 3.813 Å (Institute of Physics, Conference Series 37, 255, 1978; COD 1510717). The relaxed volume is 2.2% smaller."], "notes_on_the_results": {"notes": ["Relaxed HoB₂: space group P6/mmm, 3 atoms in the primitive cell, 11.59 Å³ per atom, 8.91 g/cm³", "Neighbours: Ho has 12 B at 2.67 Å and 6 Ho at 3.26 Å. B has 3 B at 1.88 Å and 6 Ho at 2.67 Å.", "Formation energy: −0.644 eV per atom, from hcp Ho (space group P6_3/mmc) and α-rhombohedral B (space group R-3m).", "Magnetism: no moments. No lower state came from starting with parallel spins. Ho's 4f moment is left out, since its 4f electrons are held in the core.", "Band gap (AM05): none, so it is a metal. The density of states at the Fermi level, averaged over about 0.1 eV, is 0.33 per eV per atom."]}, "run_times": {"this_calculation": ["VASP, AM05 single point, 3 runs (3 atoms, light settings): from 7 s (900 k-points) to 10 s (900 k-points, spin-polarised) on 16 vCPUs (AMD EPYC), summing to 27 s.", "The learned potential PET-OMat, finite-difference Hessian to precondition DFT's relaxation, 2 runs (3 atoms): 8 s each on 4 vCPUs (Intel Xeon).", "VASP, AM05 relaxation, 2 runs (3 atoms, 3 steps): 19 s (648 k-points) and 32 s (3,584 k-points) on 16 vCPUs.", "VASP, AM05 single point with band energies (3 atoms, 1,584 k-points, bands at 248 k-points): 30 s on 16 vCPUs (AMD EPYC).", "Together these used 30 vCPU-minutes."]}}